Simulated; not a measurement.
{"formula": "AgI", "space_group": "F-43m", "property": "band gap under pressure", "method": {"name": "r²SCAN+rVV10, from cells of slightly less and more volume with the shape and atoms relaxed, at 0 K", "program": "dft", "known_error": "In our tests of r²SCAN on nine mostly stiff crystals without moments, the gap's dE/d ln V was on average 1.0 eV from the measured one and its dE/dP 7 meV per GPa, though a soft crystal's error per GPa can be many times that."}, "notes": ["The slopes leave out spin–orbit coupling, which can change them.", "The remaining notes are on the crystal's structure and ground state.", "A real form can lie above another if it is made at high pressure or temperature. DFT can also misrank two forms, as r²SCAN puts rutile above anatase, and hcp Co above bcc.", "r²SCAN+rVV10 puts Cu's and Ag's filled d levels too high, so such a compound's gap is typically 1 to 2 eV too narrow, and can close.", "With spin–orbit coupling a gap in r²SCAN+rVV10 is usually too narrow, so it needn't be nearer the real one than the gap without."], "caution": "Some of these results are doubtful; see the notes after them.", "structure": {"cell": {"a": 6.518}, "sites": [["Ag", "4a", 0, 0, 0], ["I", "4c", 0.25, 0.25, 0.25]], "relaxed_in": "r²SCAN+rVV10", "starting_structure": "a measured one from the Crystallography Open Database"}, "values": {"gap_slope_with_pressure_meV_per_GPa": -0.6, "gap_slope_with_log_volume_eV": 0.02, "least_direct_gap_slope_with_log_volume_eV": 0.02, "hydrostatic_bulk_modulus_GPa": 32.2}, "measured": ["Measured: bulk modulus 24.3 GPa (cubic ZnS type, mean cation polyhedral modulus, equals crystal's by symmetry)."], "ground_state": {"method": "r²SCAN+rVV10", "program": "dft", "energy_above_hull_meV_per_atom": 22, "band_gap_eV": 1.75, "band_gap_with_spin_orbit_eV": 1.53, "magnetic_order": "none"}, "notes_on_the_results": {"notes": ["With 2% less and more volume (steps of 0.02 in ln V), and the shape and atoms relaxed, the pressure changes by +0.68 and −0.61 GPa, which is a bulk modulus of 32.2 GPa.", "The r²SCAN+rVV10 gap changes by 0 meV when squeezed and by +1 meV when stretched, so dE/d ln V is 0.02 eV and dE/dP is −0.6 meV per GPa.", "The gap stays direct, so the least direct gap has nearly the same slope.", "A slope of under 1 eV in the volume is within the method's error, so even its sign is unsure.", "The remaining notes are on the crystal's structure and ground state.", "The crystal lies 22 meV per atom above another structure of this formula, one from the Materials Project in space group P6_3mc."]}, "run_times": {"this_property": ["r²SCAN+rVV10 relaxation in a fixed cell, 3 runs (2 atoms, 8×8×8 k-mesh, 1 step): 6 s each on 4 vCPUs (AMD EPYC), summing to 18 s.", "r²SCAN+rVV10 single point with band energies, 3 runs (2 atoms, 5×5×5 k-mesh, bands at 32 k-points): 6 s each on 4 vCPUs (AMD EPYC), summing to 18 s.", "Together these used 2.4 vCPU-minutes."]}}